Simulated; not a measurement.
{"formula": "C24H34N2O2Si2", "space_group": "P-1", "property": "electric field gradients and quadrupole couplings", "method": {"name": "r²SCAN+rVV10", "program": "dft", "known_error": "In our tests on 74 crystals, 83 quadrupole couplings of various elements lay typically 10% from the measured ones, and within 25% four times in five, though small ones can be far off."}, "notes": ["The gradients are for atoms at rest. Vzz is the tensor's principal value of largest size. A coupling is the size of eQVzz/h, for the isotope's tabulated quadrupole moment Q (Stone, IAEA, INDC(NDS)-0833, 2021). A site's number counts its element's sites in the structure's order.", "Our tests had no ²H, and no ¹⁴N in a molecule. Where water or a CH₃, NH₃ or NH₄ group turns, a measured coupling is an average, and can be far smaller.", "The remaining notes are on the crystal's structure and ground state.", "In a crystal of molecules, the gap in r²SCAN+rVV10 was typically 35 to 45% narrower than by G₀W₀ in our tests."], "caution": "Some of these results are doubtful; see the notes after them.", "values": {"sites": {"N": {"Vzz_1e21_V_per_m2": -9.4, "asymmetry": 0.18, "Vzz_axis": "at 59° to its shortest bond (to C)", "isotope": "14N", "quadrupole_coupling_size_MHz": 4.65, "highest_NQR_line_MHz": 3.7}, "H1": {"Vzz_1e21_V_per_m2": 2.67, "asymmetry": 0.02, "isotope": "2H", "quadrupole_coupling_size_MHz": 0.184, "highest_NQR_line_MHz": 0.139}, "H2": {"Vzz_1e21_V_per_m2": 2.83, "asymmetry": 0.02, "isotope": "2H", "quadrupole_coupling_size_MHz": 0.196, "highest_NQR_line_MHz": 0.148}, "H3": {"Vzz_1e21_V_per_m2": 2.75, "asymmetry": 0.03, "isotope": "2H", "quadrupole_coupling_size_MHz": 0.19, "highest_NQR_line_MHz": 0.144}, "H4": {"Vzz_1e21_V_per_m2": 2.75, "asymmetry": 0.01, "isotope": "2H", "quadrupole_coupling_size_MHz": 0.19, "highest_NQR_line_MHz": 0.143}, "H5": {"Vzz_1e21_V_per_m2": 2.66, "asymmetry": 0.08, "isotope": "2H", "quadrupole_coupling_size_MHz": 0.184, "highest_NQR_line_MHz": 0.141}, "H6": {"Vzz_1e21_V_per_m2": 2.86, "asymmetry": 0.07, "isotope": "2H", "quadrupole_coupling_size_MHz": 0.198, "highest_NQR_line_MHz": 0.152}, "H7": {"Vzz_1e21_V_per_m2": 2.87, "asymmetry": 0.02, "isotope": "2H", "quadrupole_coupling_size_MHz": 0.198, "highest_NQR_line_MHz": 0.15}, "H8": {"Vzz_1e21_V_per_m2": 2.85, "asymmetry": 0.02, "isotope": "2H", "quadrupole_coupling_size_MHz": 0.197, "highest_NQR_line_MHz": 0.149}, "H9": {"Vzz_1e21_V_per_m2": 2.77, "asymmetry": 0.03, "isotope": "2H", "quadrupole_coupling_size_MHz": 0.191, "highest_NQR_line_MHz": 0.145}, "H10": {"Vzz_1e21_V_per_m2": 2.79, "asymmetry": 0.03, "isotope": "2H", "quadrupole_coupling_size_MHz": 0.193, "highest_NQR_line_MHz": 0.146}, "H11": {"Vzz_1e21_V_per_m2": 2.82, "asymmetry": 0.03, "isotope": "2H", "quadrupole_coupling_size_MHz": 0.195, "highest_NQR_line_MHz": 0.148}, "H12": {"Vzz_1e21_V_per_m2": 2.74, "asymmetry": 0.04, "isotope": "2H", "quadrupole_coupling_size_MHz": 0.189, "highest_NQR_line_MHz": 0.144}, "H13": {"Vzz_1e21_V_per_m2": 2.89, "asymmetry": 0.02, "isotope": "2H", "quadrupole_coupling_size_MHz": 0.2, "highest_NQR_line_MHz": 0.151}, "H14": {"Vzz_1e21_V_per_m2": 2.75, "asymmetry": 0.04, "isotope": "2H", "quadrupole_coupling_size_MHz": 0.19, "highest_NQR_line_MHz": 0.144}, "H15": {"Vzz_1e21_V_per_m2": 2.72, "asymmetry": 0.03, "isotope": "2H", "quadrupole_coupling_size_MHz": 0.188, "highest_NQR_line_MHz": 0.142}, "H16": {"Vzz_1e21_V_per_m2": 2.65, "asymmetry": 0.07, "isotope": "2H", "quadrupole_coupling_size_MHz": 0.183, "highest_NQR_line_MHz": 0.141}, "H17": {"Vzz_1e21_V_per_m2": 2.69, "asymmetry": 0.03, "isotope": "2H", "quadrupole_coupling_size_MHz": 0.186, "highest_NQR_line_MHz": 0.141}, "Si": {"Vzz_1e21_V_per_m2": 5.92, "asymmetry": 0.06}, "C1": {"Vzz_1e21_V_per_m2": -0.73, "asymmetry": 0.67}, "C2": {"Vzz_1e21_V_per_m2": 3.33, "asymmetry": 0.45}, "C3": {"Vzz_1e21_V_per_m2": -1.11, "asymmetry": 0.32}, "C4": {"Vzz_1e21_V_per_m2": 2.0, "asymmetry": 0.35}, "C5": {"Vzz_1e21_V_per_m2": 3.31, "asymmetry": 0.43}, "C6": {"Vzz_1e21_V_per_m2": 3.75, "asymmetry": 0.24}, "C7": {"Vzz_1e21_V_per_m2": -0.69, "asymmetry": 0.93}, "C8": {"Vzz_1e21_V_per_m2": -0.33, "asymmetry": 0.94}, "C9": {"Vzz_1e21_V_per_m2": 2.75, "asymmetry": 0.46}, "C10": {"Vzz_1e21_V_per_m2": -1.04, "asymmetry": 0.38}, "C11": {"Vzz_1e21_V_per_m2": 3.89, "asymmetry": 0.18}, "C12": {"Vzz_1e21_V_per_m2": 0.81, "asymmetry": 0.75}, "O": {"Vzz_1e21_V_per_m2": 16.2, "asymmetry": 0.38, "isotope": "17O", "quadrupole_coupling_size_MHz": 10.1, "highest_NQR_line_MHz": 2.93}}}, "structure": {"cell": {"a": 6.204, "b": 9.199, "c": 10.544, "alpha": 87.51, "beta": 73.05, "gamma": 82.98}, "sites": [["N", "2i", 0.1983, 0.1046, 0.1152], ["H", "2i", 0.0519, 0.8606, 0.0611], ["H", "2i", 0.024, 0.3784, 0.5541], ["H", "2i", 0.097, 0.2847, 0.8549], ["H", "2i", 0.1345, 0.9467, 0.3424], ["H", "2i", 0.1724, 0.6081, 0.2294], ["H", "2i", 0.1783, 0.4492, -0.0063], ["H", "2i", 0.1876, 0.2227, 0.5961], ["H", "2i", 0.1864, 0.7281, 0.7035], ["H", "2i", 0.2306, 0.0405, 0.7435], ["H", "2i", 0.246, 0.3992, 0.6251], ["H", "2i", 0.2602, 0.6736, 0.535], ["H", "2i", 0.3002, 0.9702, 0.8853], ["H", "2i", 0.3033, 0.8497, 0.5744], ["H", "2i", 0.3429, 0.025, 0.3915], ["H", "2i", 0.4216, 0.8466, 0.1414], ["H", "2i", 0.4547, 0.5715, 0.1299], ["H", "2i", 0.485, 0.7782, 0.2866], ["Si", "2i", 0.4, 0.3376, 0.3884], ["C", "2i", 0.1119, 0.1836, 0.9119], ["C", "2i", 0.1703, 0.2181, 0.0351], ["C", "2i", 0.1945, 0.3345, 0.5565], ["C", "2i", 0.2024, 0.36, 0.061], ["C", "2i", 0.2629, 0.1269, 0.2224], ["C", "2i", 0.272, 0.3825, 0.1716], ["C", "2i", 0.2899, 0.0701, 0.8261], ["C", "2i", 0.2961, 0.9932, 0.305], ["C", "2i", 0.3045, 0.2646, 0.2547], ["C", "2i", 0.3102, 0.7349, 0.6062], ["C", "2i", 0.3229, 0.5271, 0.2102], ["C", "2i", 0.4767, 0.8767, 0.2253], ["O", "2i", 0.3968, 0.5084, 0.3264]], "relaxed_in": "r²SCAN+rVV10", "starting_structure": "a measured one from the Crystallography Open Database"}, "ground_state": {"method": "r²SCAN+rVV10", "program": "dft", "energy_above_hull_meV_per_atom": 180, "magnetic_order": "none"}, "notes_on_the_results": {"notes": ["By Löwdin's projections, N's p orbital along the axis of Vzz holds 1.61 electrons, and the two across it 1.16 each on average. These counts move charge from anions to cations, so they compare only between sites with like neighbours, and to about 0.03 electron. In our tests such counts followed large changes of a gradient, but not always those of about 10%.", "Where the asymmetry is near 1, Vzz's sign and axis say little."]}, "run_times": {"this_property": ["r²SCAN+rVV10 single point with electric field gradients (64 atoms, 72 k-points): 23 s on 16 vCPUs (AMD EPYC).", "r²SCAN+rVV10 single point (64 atoms, 72 k-points): 25 s on 16 vCPUs (AMD EPYC).", "Together these used 13 vCPU-minutes."]}}